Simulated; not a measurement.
{"formula": "YbZnF4", "space_group": "P2_1/c", "property": "a calculation that gave no result", "of": {"calculation": "a calculation of field gradients", "settings": {"element": "Zn", "spin_orbit": false}}, "method": {"name": "a calculation of field gradients, for the crystal as relaxed in r²SCAN", "program": "dft"}, "notes": ["The remaining notes are on the crystal's structure and ground state.", "r²SCAN binds trivalent Yb too weakly, by about 0.6 eV for each Yb atom beyond its usual error, and divalent YbCl₂ by 0.4, in our tests against measurement. It also puts Yb's filled 4f levels too high, which narrows the gap of a compound of divalent Yb or closes it.", "r²SCAN can give a metal moments that are too large, or that the real one lacks, and can choose the wrong order."], "caution": "The crystal's structure or ground state is in some doubt; see the notes after the results.", "structure": {"cell": {"a": 6.572, "b": 6.785, "c": 7.841, "beta": 120.34}, "sites": [["Yb", "4e", 0.1867, 0.1288, 0.4183], ["Zn", "4e", 0.3641, 0.6157, 0.5832], ["F", "4e", 0.0862, 0.0315, 0.8651], ["F", "4e", 0.1464, 0.6556, 0.0478], ["F", "4e", 0.3206, 0.2408, 0.2255], ["F", "4e", 0.3952, 0.6221, 0.8624]], "relaxed_in": "r²SCAN", "starting_structure": "a guess, made by putting other elements into another crystal's structure, and relaxing or resizing it with learned potentials"}, "ground_state": {"method": "r²SCAN", "program": "dft", "energy_above_hull_meV_per_atom": 112, "magnetic_order": "antiferromagnetic"}, "notes_on_the_results": {"notes": ["The electrons settled in another state when they were calculated again.", "The remaining notes are on the crystal's structure and ground state.", "Another structure of this formula, one built by analogy in space group I4_1/a, lies 32 meV per atom below the crystal.", "Against the structure on which the magnetic orders were first compared, the lowest one's relaxation shifts atoms by up to 0.06 Å.", "The ground state's Fermi level lies less than 0.1 eV above a gap of about 0.6 eV, with 2 electrons between them for every 24 atoms.", "With an open 4f shell on Yb, the crystal may really have a gap: in our tests r²SCAN left none in NaYbS₂, to which HSE06 gave 2.2 eV."]}, "run_times": {"this_calculation": ["r²SCAN single point with electric field gradients, with its SCF unconverged, 3 runs (24 atoms, spin-polarised): from 4.1 min (300 k-points) to 33 min (640 k-points) on 16 vCPUs, summing to 68 min.", "r²SCAN single point with electric field gradients (24 atoms, 300 k-points, spin-polarised): 56 min on 32 vCPUs (Intel Xeon).", "Together these used 48 vCPU-hours."]}}